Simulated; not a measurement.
{"formula": "LaNi2Au3", "space_group": "P6/mmm", "property": "relaxed structure and formation energy", "method": {"name": "r²SCAN", "program": "our DFT code", "known_error": "On alloys and other crystals with few anions or none in our tests, it missed measured formation enthalpies by 0.05 eV per atom and volumes by 1.5% on average. Its competing phases and elements may have used any of our builds. Put on one zero, their energies agreed within 0.13 meV per atom in nine of ten, but about one magnetic run in fifty ended in another state."}, "notes": ["A learned potential took the relaxation's first steps, and DFT finished it. No distortion of lower symmetry was looked for, except any that an order of spins or orbitals brings, so the crystal may be unstable against one.", "The values with spin–orbit coupling rest on a further run, with no atom moved. All the others leave it out. In our tests on six compounds, our DFT code and VASP differed by 0.01 eV per atom on average in the coupling's effect on the formation energy.", "The hull is built from a list of measured and predicted phases of these elements, in the same method. Most of those were relaxed by a learned potential and then loosely by DFT, which in a few left the potential's cell as it was.", "In our tests the cohesive energies of 22 transition metals missed by 0.4 eV per atom on average, and a compound carries its elements' errors in proportion.", "The states at the Fermi level are averaged over about 0.1 eV.", "The formation energy is relative to double hcp La, ferromagnetic fcc Ni and fcc Au.", "Our list of phases has no other structure of this formula, so none was compared."], "values": {"formation_energy_eV_per_atom": -0.386, "energy_above_hull_meV_per_atom": 130, "cohesive_energy_eV_per_atom": 4.3, "band_gap_eV": 0.0, "states_at_fermi_level_per_eV_per_atom": 0.3, "unenhanced_sommerfeld_coefficient_mJ_per_K2_per_mol_of_atoms": 0.7, "density_g_per_cm3": 12.95, "volume_Å3_per_atom": 18.1, "magnetic_order": "none", "formation_energy_with_spin_orbit_eV_per_atom": -0.418, "band_gap_with_spin_orbit_eV": 0.0, "states_at_fermi_level_with_spin_orbit_per_eV_per_atom": 0.29, "dimensions_of_bonding": 3, "is_polar": false, "nearest_neighbours_Å": {"Ni–Au": 2.63, "La–Ni": 3.15}, "neighbours": {"La": "6 Ni at 3.15 Å and 12 Au at 3.45 Å", "Ni": "6 Au at 2.63 Å, 3 Ni at 3.15 Å and 3 La at 3.15 Å", "Au": "4 Ni at 2.63 Å, 4 Au at 2.73 Å and 4 La at 3.45 Å [icosahedron]"}, "lowest_mixture_of_other_formulas": [{"formula": "LaAu3", "space_group": "P2_1/m", "share_of_atoms": 0.667, "formation_energy_eV_per_atom": -0.774, "structure_is_from": "our own calculations"}, {"formula": "Ni", "share_of_atoms": 0.333}], "energy_above_that_mixture_meV_per_atom": 130}, "structure": {"cell": {"a": 5.455, "c": 4.215}, "sites": [["La", "1a", 0, 0, 0], ["Ni", "2c", "1/3", "2/3", 0], ["Au", "3g", 0.5, 0, 0.5]], "relaxed_in": "r²SCAN", "before_relaxation": {"source": "a calculated one from the Alexandria database", "space_group": "P6/mmm", "cell": {"a": 5.487, "c": 4.299}, "sites": [["La", "1a", 0, 0, 0], ["Ni", "2c", "1/3", "2/3", 0], ["Au", "3g", 0.5, 0, 0.5]]}}, "notes_on_the_results": {"notes": ["The relaxed crystal is itself among the listed phases, one built by analogy with a form of LaNi₂Cu₃.", "No lower state came from starting with parallel spins.", "Its electrons could fill whole bands, but these overlap the next by at least 1.08 eV."]}, "run_times": {"relaxation_and_ground_state": ["The learned potential PET-OMat, first guess at the structure, which DFT may not use (6 atoms): 11 s on 4 vCPUs (AMD EPYC).", "Our DFT code, r²SCAN single point, 5 runs (6 atoms): from 8 s (441 k-points, light settings) to 15 s (441 k-points, spin-polarised, light settings) on 4 vCPUs (Intel Xeon), summing to 60 s.", "Our DFT code, r²SCAN relaxation (6 atoms, 441 k-points, 5 steps): 14 s on 4 vCPUs (Intel Xeon).", "Our DFT code, r²SCAN single point with band energies (6 atoms, 490 k-points, bands at 171 k-points): 20 s on 4 vCPUs (Intel Xeon).", "Our DFT code, r²SCAN single point with density of states (6 atoms, 189 k-points, 1,512-point k-mesh for the density of states): 17 s on 4 vCPUs (Intel Xeon).", "Our DFT code, r²SCAN+SOC single point with density of states (6 atoms, 189 k-points, 1,512-point k-mesh for the density of states): 14 s on 16 vCPUs (Intel Xeon).", "Together these used 12 vCPU-minutes."]}}